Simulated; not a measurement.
{"formula": "Ga", "space_group": "Cmce", "property": "surface energy and work function", "of": {"face": "(0 0 1)", "termination": "Ga, with Ga at 0.77 Å beneath it as cut"}, "method": {"name": "r²SCAN on a slab", "program": "dft", "known_error": "In our r²SCAN tests, work functions were 0.2 eV too low on average and up to 0.7 (37 faces of 16 crystals), and five elements' mean surface energies within 21% of measurement; compounds' are untested."}, "notes": ["The surface stress is rough: in our test on one face of a metal, it went from 0.8 to 1.9 N/m with the mesh and the thickness.", "The cut breaks 23.6 Ga–Ga (2.68 to 2.69 Å) bonds per nm², for the two new faces together.", "The slab is bare and stoichiometric. A learned potential (PET-OMat) chose its cut and starting positions, from which r²SCAN relaxed it. A reconstruction may have been missed, and no other thickness was tried."], "values": {"surface_energy_J_per_m2": 0.76, "work_function_eV": 4.15, "tensile_surface_stress_averaged_over_directions_N_per_m": 0.5, "outer_atoms_move_out_from_slab_middle_A": {"Ga": -0.29}}, "measured": ["The measured work function is 4.2 eV, on a polycrystal (quoted by Tran et al., arXiv:1902.07811, 2019).", "A measured value depends on the face, and on how clean and flat the surface was.", "Measured on Ga (Cmce): mean surface energy 0.77 J/m² (293 K).", "Measured on Ga (Cmce): work function 4.2 eV.", "Measured on Ga (orthorhombic, Cmce): work function 4.2 eV.", "Measured on Ga (Cmce): work function 4.32 eV (polycrystal, photoelectric effect)."], "structure": {"cell": {"a": 4.463, "b": 7.597, "c": 4.529}, "sites": [["Ga", "8f", 0, 0.1558, 0.0848]], "relaxed_in": "r²SCAN", "starting_structure": "a measured one from the Crystallography Open Database", "slab": {"atoms": 12, "thickness_A": 13.6, "surface_cell": {"a": 4.41, "b": 4.41, "gamma": 119.1}}}, "ground_state": {"method": "r²SCAN", "program": "dft", "energy_above_hull_meV_per_atom": 0, "magnetic_order": "none"}, "notes_on_the_results": {"notes": ["Another cut of this face gives 0.9 J/m²."]}, "run_times": {"this_property": ["The learned potential PET-OMat, first guess at the structure, which DFT may not use (4 atoms): 7 s on 4 vCPUs (AMD EPYC).", "The learned potential PET-OMat, screening and relaxations of candidate slabs, 3 runs (at most 112 atoms): from 45 s (1 face) to 4.9 min (12 faces) on 16 vCPUs, summing to 6.5 min.", "r²SCAN relaxation in a fixed cell, 4 runs (cell with vacuum): from 12 s (12 atoms, 81 k-points, 4 steps) to 94 s (32 atoms, 40 k-points, 7 steps) on 16 vCPUs (AMD EPYC), summing to 2.3 min.", "r²SCAN single point, 4 runs: from 10 s (12 atoms, 169 k-points, cell with vacuum) to 74 s (32 atoms, 84 k-points, cell with vacuum) on 16 vCPUs (AMD EPYC), summing to 2.2 min.", "r²SCAN single point, 3 runs: from 14 s (4 atoms, 2,535 k-points) to 42 s (12 atoms, 169 k-points, cell with vacuum) on 4 vCPUs (AMD EPYC), summing to 85 s.", "Together these used 3.0 vCPU-hours.", "These runs were for 4 cuts of its faces together."]}}